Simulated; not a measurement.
{"series": "The ions of ZrCl₄₋ₙ(OEt)ₙ, in the gas", "what_changes": "the number of Cl ligands that OEt replaces, n", "about": "These values are gathered from the members' own records, and the series may have further members that aren't given here. A pair of members is compared in the methods that have both. The methods disagree on it if two put it in opposite orders, each by more than any stated margin, and it's otherwise too close to tell if one is within that margin. Signs are counted likewise. A percentage is null where the mean size is within the margin. Agreement between methods doesn't show that they're right.", "quantities": [{"quantity": "the vertical ionisation energy, in eV", "methods_and_checks": ["Single points in PySCF, in a triple-zeta basis with diffuse functions (quadruple zeta for CCSD(T)), on ωB97X-D3(BJ) structures, with a shared spin–orbit shift and, unless the value is vertical, zero-point energy. A member may never have been made. The check that follows covers only the members that are marked as within it. On 24 measured vertical ionisation energies of transition metals' compounds (d⁰ and d¹⁰ halides and oxides, metallocenes and two carbonyls), ωB97M-V is off by a mean of 0.22 eV (2.3%), which passes the limit of 5% that was set beforehand, as do its trends."], "members": [{"member": "ZrCl4", "note": "It's within the check.", "ωB97M-V": 11.99, "PBE0-D3(BJ)": 11.48, "r²SCAN-D4": 11.17, "B2GP-PLYP-D3(BJ)": 11.8, "CCSD(T)": 12.01}, {"member": "ZrCl3(OEt)", "ωB97M-V": 11.17, "PBE0-D3(BJ)": 10.69, "r²SCAN-D4": 10.32, "B2GP-PLYP-D3(BJ)": 11.3, "CCSD(T)": 11.32}, {"member": "Zr(OEt)4", "ωB97M-V": 9.49, "PBE0-D3(BJ)": 8.81, "r²SCAN-D4": 8.31, "B2GP-PLYP-D3(BJ)": 9.36}], "agreement": {"margin": 0.05, "all methods": {"on_each_member's_sign": {"agree": 3, "disagree": 0}, "on_each_pair's_order": {"agree": 3, "disagree": 0}}, "PBE0-D3(BJ) against ωB97M-V": {"on_each_member's_sign": {"agree": 3, "disagree": 0}, "on_each_pair's_order": {"agree": 3, "disagree": 0}, "mean_difference": -0.557, "mean_absolute_difference_as_percent_of_the_mean_size": 5.1, "mean_absolute_difference_in_changes_between_members_as_percent_of_their_mean_size": 8.0}, "r²SCAN-D4 against ωB97M-V": {"on_each_member's_sign": {"agree": 3, "disagree": 0}, "on_each_pair's_order": {"agree": 3, "disagree": 0}, "mean_difference": -0.95, "mean_absolute_difference_as_percent_of_the_mean_size": 8.7, "mean_absolute_difference_in_changes_between_members_as_percent_of_their_mean_size": 14.4}, "B2GP-PLYP-D3(BJ) against ωB97M-V": {"on_each_member's_sign": {"agree": 3, "disagree": 0}, "on_each_pair's_order": {"agree": 3, "disagree": 0}, "mean_difference": -0.0633, "mean_absolute_difference_as_percent_of_the_mean_size": 1.4, "mean_absolute_difference_in_changes_between_members_as_percent_of_their_mean_size": 12.8}, "CCSD(T) against ωB97M-V": {"on_each_member's_sign": {"agree": 2, "disagree": 0}, "on_each_pair's_order": {"agree": 1, "disagree": 0}, "mean_difference": 0.085, "mean_absolute_difference_as_percent_of_the_mean_size": 0.7, "mean_absolute_difference_in_changes_between_members_as_percent_of_their_mean_size": 15.9}}}, {"quantity": "the adiabatic ionisation energy, in eV", "methods_and_checks": ["Single points in PySCF, in a triple-zeta basis with diffuse functions (quadruple zeta for CCSD(T)), on ωB97X-D3(BJ) structures, with a shared spin–orbit shift and, unless the value is vertical, zero-point energy. A member may never have been made. Each ion has the lowest form that any start reached. Other isomers weren't searched for, and may lie lower. The check that follows covers only the members that are marked as within it. On 23 measured adiabatic ionisation energies of transition metals' compounds (small oxides, carbonyls, Cp compounds and three monofluorides), ωB97M-V is off by a mean of 0.22 eV (2.9%), which passes the limit of 5% that was set beforehand, as do its trends."], "members": [{"member": "ZrCl4", "ωB97M-V": 11.3, "PBE0-D3(BJ)": 11.11, "r²SCAN-D4": 11.08, "B2GP-PLYP-D3(BJ)": 11.29, "CCSD(T)": 11.4}, {"member": "ZrCl3(OEt)", "ωB97M-V": 10.28, "PBE0-D3(BJ)": 10.08, "r²SCAN-D4": 9.96, "B2GP-PLYP-D3(BJ)": 10.43, "CCSD(T)": 10.53}, {"member": "Zr(OEt)4", "note": "In r²SCAN-D4 the adiabatic ionisation energy is above the vertical one, by up to 0.11 eV in electronic energy, which a method's own lowest structures and states couldn't give. These are single points on ωB97X-D3(BJ)'s, so at least one of the two values is poor there.", "ωB97M-V": 8.73, "PBE0-D3(BJ)": 8.53, "r²SCAN-D4": 8.37, "B2GP-PLYP-D3(BJ)": 8.79}], "agreement": {"margin": 0.05, "all methods": {"on_each_member's_sign": {"agree": 3, "disagree": 0}, "on_each_pair's_order": {"agree": 3, "disagree": 0}}, "PBE0-D3(BJ) against ωB97M-V": {"on_each_member's_sign": {"agree": 3, "disagree": 0}, "on_each_pair's_order": {"agree": 3, "disagree": 0}, "mean_difference": -0.197, "mean_absolute_difference_as_percent_of_the_mean_size": 1.9, "mean_absolute_difference_in_changes_between_members_as_percent_of_their_mean_size": 0.4}, "r²SCAN-D4 against ωB97M-V": {"on_each_member's_sign": {"agree": 3, "disagree": 0}, "on_each_pair's_order": {"agree": 3, "disagree": 0}, "mean_difference": -0.3, "mean_absolute_difference_as_percent_of_the_mean_size": 3.0, "mean_absolute_difference_in_changes_between_members_as_percent_of_their_mean_size": 5.4}, "B2GP-PLYP-D3(BJ) against ωB97M-V": {"on_each_member's_sign": {"agree": 3, "disagree": 0}, "on_each_pair's_order": {"agree": 3, "disagree": 0}, "mean_difference": 0.0667, "mean_absolute_difference_as_percent_of_the_mean_size": 0.7, "mean_absolute_difference_in_changes_between_members_as_percent_of_their_mean_size": 6.2}, "CCSD(T) against ωB97M-V": {"on_each_member's_sign": {"agree": 2, "disagree": 0}, "on_each_pair's_order": {"agree": 1, "disagree": 0}, "mean_difference": 0.175, "mean_absolute_difference_as_percent_of_the_mean_size": 1.6, "mean_absolute_difference_in_changes_between_members_as_percent_of_their_mean_size": 14.7}}}, {"quantity": "the adiabatic electron affinity, in eV", "methods_and_checks": ["Single points in PySCF, in a triple-zeta basis with diffuse functions (quadruple zeta for CCSD(T)), on ωB97X-D3(BJ) structures, with a shared spin–orbit shift and, unless the value is vertical, zero-point energy. A member may never have been made. Each ion has the lowest form that any start reached. Other isomers weren't searched for, and may lie lower. The check that follows covers only the members that are marked as within it. On 36 measured adiabatic electron affinities of transition metals' compounds (mostly oxides and carbonyls, with only two halides), ωB97M-V is off by a mean of 0.20 eV (9.8%), which passes the limit of 12% that was set beforehand, as do its trends."], "members": [{"member": "ZrCl4", "ωB97M-V": 1.69, "PBE0-D3(BJ)": 1.58, "r²SCAN-D4": 1.51, "B2GP-PLYP-D3(BJ)": 1.53, "CCSD(T)": 1.57}, {"member": "ZrCl3(OEt)", "ωB97M-V": 1.03, "PBE0-D3(BJ)": 0.96, "r²SCAN-D4": 0.94, "B2GP-PLYP-D3(BJ)": 0.88, "CCSD(T)": 0.93}, {"member": "Zr(OEt)4", "note": "In ωB97M-V the anion lies above the neutral and a free electron, so it's at best metastable.", "ωB97M-V": -0.48, "PBE0-D3(BJ)": -0.45, "r²SCAN-D4": -0.31, "B2GP-PLYP-D3(BJ)": -0.57}], "agreement": {"margin": 0.05, "all methods": {"on_each_member's_sign": {"agree": 3, "disagree": 0}, "on_each_pair's_order": {"agree": 3, "disagree": 0}}, "PBE0-D3(BJ) against ωB97M-V": {"on_each_member's_sign": {"agree": 3, "disagree": 0}, "on_each_pair's_order": {"agree": 3, "disagree": 0}, "mean_difference": -0.05, "mean_absolute_difference_as_percent_of_the_mean_size": 6.6, "mean_absolute_difference_in_changes_between_members_as_percent_of_their_mean_size": 6.5}, "r²SCAN-D4 against ωB97M-V": {"on_each_member's_sign": {"agree": 3, "disagree": 0}, "on_each_pair's_order": {"agree": 3, "disagree": 0}, "mean_difference": -0.0333, "mean_absolute_difference_as_percent_of_the_mean_size": 13.8, "mean_absolute_difference_in_changes_between_members_as_percent_of_their_mean_size": 16.1}, "B2GP-PLYP-D3(BJ) against ωB97M-V": {"on_each_member's_sign": {"agree": 3, "disagree": 0}, "on_each_pair's_order": {"agree": 3, "disagree": 0}, "mean_difference": -0.133, "mean_absolute_difference_as_percent_of_the_mean_size": 12.5, "mean_absolute_difference_in_changes_between_members_as_percent_of_their_mean_size": 3.2}, "CCSD(T) against ωB97M-V": {"on_each_member's_sign": {"agree": 2, "disagree": 0}, "on_each_pair's_order": {"agree": 1, "disagree": 0}, "mean_difference": -0.11, "mean_absolute_difference_as_percent_of_the_mean_size": 8.1, "mean_absolute_difference_in_changes_between_members_as_percent_of_their_mean_size": 3.0}}}, {"quantity": "the peak of the total cross section for ionisation by electrons, in Å²", "methods_and_checks": ["The binary-encounter-Bethe (BEB) model, on PySCF's Hartree–Fock orbitals with its threshold moved to DFT's ionisation energy, or on G₀W₀'s levels from ωB97X-D3(BJ). Both have core potentials beyond Ne. On 1 measured peak cross section of a transition metal's compound, BEB on Hartree–Fock's levels is off by 0.30 Å² (2.0%), but that is too few to judge."], "members": [{"member": "ZrCl4", "BEB on Hartree–Fock's levels": 15.4, "BEB on G₀W₀'s levels": 17.3}, {"member": "ZrCl3(OEt)", "BEB on Hartree–Fock's levels": 19.1, "BEB on G₀W₀'s levels": 21.6}, {"member": "Zr(OEt)4", "BEB on Hartree–Fock's levels": 31.6, "BEB on G₀W₀'s levels": 36.0}], "agreement": {"BEB on G₀W₀'s levels against BEB on Hartree–Fock's levels": {"on_each_member's_sign": {"agree": 3, "disagree": 0}, "on_each_pair's_order": {"agree": 3, "disagree": 0}, "mean_difference": 2.93, "mean_absolute_difference_as_percent_of_the_mean_size": 13.3, "mean_absolute_difference_in_changes_between_members_as_percent_of_their_mean_size": 15.4}}}, {"quantity": "the mean static electronic polarisability, in Å³", "methods_and_checks": ["ωB97M-V without its VV10 term, in PySCF, with all electrons in x2c-TZVPPall and diffuse functions. The polarisability is the electronic part alone, from the dipole in small static fields. The check that follows covers only the members that are marked as within it. On 16 measured polarisabilities (of hydrides, halides, three metallocenes and OsO4), ωB97M-V is off by a mean of 0.31 Å³ (3.6%), which passes the limit of 6% that was set beforehand, as do its trends."], "members": [{"member": "ZrCl4", "ωB97M-V": 14.3}, {"member": "ZrCl3(OEt)", "ωB97M-V": 16.8}, {"member": "Zr(OEt)4", "ωB97M-V": 24.3}]}]}